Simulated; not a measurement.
{"film": "amorphous In–Ga–Zn oxide (In:Ga:Zn = 1:3:6)", "defect": "an oxygen vacancy", "method": "Plane-wave PAW DFT in VASP 6.6.1, with the potentials In_d, Ga_d_GW, Zn, O and H, at 450 eV, in a periodic amorphous cell of about 72 metal atoms, made self-consistent at the one k-point (¼, ¼, ¼). Each run begins with a rough one in PBEsol, which in a charged cell gives a BRMIX warning, as it starts from neutral atoms. Every run is a single point at a structure that r²SCAN relaxed in our DFT code, in a cell that a learned potential had quenched. A defect's structure is a minimum from a search about one site. It needn't be the lowest there, nor its charge the stable one. The cell has one defect for about 100 O, and a uniform background cancels any charge. Its O are matched to the perfect film's by the least movement, which also names any vacant site, and a distance from the defect is from the nearest of that site and its H. r²SCAN and LAK are meta-GGAs, and HSE06 is a screened hybrid. A shift is a core electron's binding energy, as XPS sees it, less its element's mean in the perfect cell. An initial-state shift has no hole, and is that of the depth of r²SCAN's 1s level, for the metals too. A shift with the hole comes from the cost in total energy of taking an electron from one atom's O 1s, In 3d, Ga 2p or Zn 2p shell and out of the cell, while the valence electrons relax, without spin, and the atoms and the other core electrons are held. That cost less the 1s level's depth is set against its mean over eight O, or two atoms of that metal, drawn at random from the perfect cell, and the difference is added to the initial-state shift. A defect's cell is aligned with the perfect one on the levels of the half of the atoms that lie furthest from the defect. The atoms described are any hydroxyl's O, the nearest metal to any H on metal and, where electrons are trapped, the nearby metal or pair of metals whose spheres gain most s electrons in r²SCAN. Beside an H, those must also match the metals that hold the electrons in our DFT code. If that leaves no O or no metal, the most changed one is added, which is that within 4 Å whose 1s level the defect moves most, up or down. In, Ga and Zn count as bonded to O within 2.65, 2.35 and 2.5 Å, and to H within 2.45, 2.2 and 2.25, and H to O within 1.3.", "film's_making": "The film is modelled by 8 cubic, periodic and stoichiometric cells of 154 atoms, with no surface and no hydrogen of their own. A learned potential cooled each from a melt, at 10 K/ps from 1,900 to 700 K, at no pressure. r²SCAN relaxed the cells to zero pressure, though a cube keeps a shear stress of about 1 GPa, and aged them: it put a vacancy (neutral, and +2) or a proton at each O, or a hydride beside each metal atom, relaxed, undid that and relaxed again, and kept any form that was over 0.04 eV lower with no O–O or metal–metal bond. A wider search can still find lower ones. A sputtered or ALD film isn't made so, and its structure may differ.", "known_errors": "An initial-state shift can have the wrong sign beside a defect: in our first 450 or so defects, r²SCAN's hole added 0.4 to 1.0 eV at a hydroxyl, and took 0.3 to 1.0 eV from a metal with trapped electrons, 0.2 ± 0.1 from a hydride's metal and 0.1 ± 0.2 from an O beside a vacancy. Beside a charged defect that was alone, with no free carriers, the shifts would be roughly 0.2 eV higher for each positive charge and lower for each negative one, which can be 100% of them, and that isn't added. The few drawn atoms leave the zero of the shifts with a hole unsure by about 0.04 eV, or 8% of a shift of 0.5 eV. In five defects' cells, a cutoff of 600 eV or four k-points moved r²SCAN's shifts by at most 0.01 eV, or 2% of their mean size. Between gases, such shifts were within about 5% of those of PySCF with all electrons, though each metal had only two or three gases. No larger cell was tried, and no second code has repeated a film.", "lab_check": "Against hydroxyls' measured O 1s shifts in eight crystalline hydroxides and oxyhydroxides, r²SCAN's were 14% (0.16 eV) off on average, mostly too small, which passes our bar of 25%. LAK's and HSE06's were 12% off. In amorphous InGaZnO₄, ZnGa₂O₄ and ZnAl₂O₄, seven separations of O 1s from a metal's line, less the same in that metal's own oxide, were 92% (0.23 eV) off in r²SCAN, which misses that bar, though the sources themselves scatter by 0.1 to 0.3 eV. The shifts of metal–metal bonds in GaSe and InSe had the right sign and were 33% too small, but are too few for a test. No shift at a vacancy or a hydride was checked.", "series": "XPS shifts: oxygen vacancies in amorphous In–Ga–Zn oxide (In:Ga:Zn = 1:3:6)", "cell": {"name": "cell 2, site 124", "atoms_with_no_defect": "In7 Ga21 Zn42 O84", "side_Å": 12.38, "film's_density_g/cm³": 5.44}, "charge": "+2", "metals_about_the_vacant_site_in_the_perfect_film": "GaZn3", "atoms_within_4_Å_of_the_defect_or_described_below,_by_their_numbers_in_this_cell,_xyz_in_Å": "the vacant site: 0.00 0.00 0.00; Zn 41: -0.64 -1.51 1.16; O 138: -1.44 -1.14 -1.67; Zn 52: -2.35 0.54 -0.66; O 92: 0.69 -2.41 -0.17; O 117: -2.40 -0.72 0.84; O 132: 0.90 2.35 1.09; Zn 51: 2.38 1.22 0.64; Ga 23: 0.13 -2.10 -1.89; O 122: 2.34 1.33 -1.24; O 121: 0.42 -1.01 2.83; Ga 25: 1.32 0.82 -2.65; O 112: 1.02 -0.97 -2.99; O 82: 3.01 -0.42 1.35; O 106: -2.55 2.28 0.06; Zn 49: -2.89 -2.08 -0.67; O 149: 0.02 1.97 -3.16; Ga 16: 2.28 -0.71 2.96; Zn 33: -0.94 0.19 3.75; O 115: -1.45 1.86 3.10", "about_this_form": ["A wider search in r²SCAN has since found a lower form at this site and charge.", "The film doesn't go back once this defect is undone, so its changes include a lasting rearrangement."], "atoms": [{"line": "O 1s of atom 122", "is": "the most changed O within 4 Å", "neighbours_(and_how_many_O_each_metal_has)": "Ga at 1.81 Å (4 O), Zn at 1.88 Å (4 O), Zn at 1.91 Å (4 O)", "from_the_defect_Å": 2.96, "in_the_perfect_film": "Ga at 1.88 Å (4 O), Zn at 2.01 Å (4 O), Zn at 2.02 Å (4 O), Ga at 2.10 Å (5 O)", "moved_from_there_Å": 0.58, "initial-state_shift_in_r²SCAN_eV": -0.52, "of_which_the_change_from_the_perfect_film_eV": -0.92, "shift_with_the_hole_eV": {"r²SCAN": -0.41, "LAK": -0.41, "HSE06": -0.43}}, {"line": "Zn 2p of atom 51", "is": "the most changed metal within 4 Å", "neighbours": "O at 1.88, 1.89, 1.92 and 2.11 Å; nearest metal Ga at 2.95 Å", "from_the_defect_Å": 2.75, "in_the_perfect_film": "O at 1.91, 1.95, 1.96 and 2.02 Å; nearest metal Ga at 2.80 Å", "moved_from_there_Å": 1.0, "initial-state_shift_in_r²SCAN_eV": -0.54, "of_which_the_change_from_the_perfect_film_eV": -0.53, "shift_with_the_hole_eV": {"r²SCAN": -0.58, "LAK": -0.66, "HSE06": -0.56}}], "other_atoms_within_4_Å": {"columns": "the atom (and its neighbours), its distance from the defect in Å, its initial-state shift in r²SCAN, and the change in that from the perfect film, in eV", "rows": ["Zn 41 (4 O, was 5 O) 2.01 0.49 -0.03", "O 138 (InGaZn2) 2.48 0.34 -0.04", "Zn 52 (4 O, was 5 O) 2.50 0.37 0.08", "O 92 (Ga2Zn) 2.51 0.55 0.58", "O 117 (Zn4, was GaZn3) 2.65 -0.07 -0.58", "O 132 (GaZn2, was GaZn3) 2.74 -0.31 -0.24", "Ga 23 (4 O) 2.83 0.51 0.47", "O 121 (GaZn3) 3.03 0.60 0.31", "Ga 25 (4 O) 3.08 -0.12 -0.40", "O 112 (Ga2Zn) 3.31 -0.14 -0.06", "O 82 (GaZn2, was GaZn3) 3.33 -0.26 -0.51", "O 106 (Ga2Zn2, was Ga2Zn) 3.43 0.41 0.04", "Zn 49 (5 O, was 4 O) 3.63 0.10 0.01", "O 149 (InGaZn, was GaZn2) 3.73 0.14 -0.20", "Ga 16 (4 O) 3.80 -0.12 -0.19", "Zn 33 (4 O) 3.87 -0.09 -0.08", "O 115 (GaZn3) 3.90 -0.11 -0.26"]}, "initial-state_shifts_in_r²SCAN_of_the_cell's_83_O": {"mean_change_from_the_perfect_film_of_the_11_within_4_Å_eV": -0.17, "greatest_eV": {"here": 1.23, "at_the_same_sites_in_the_perfect_film": 0.78}, "number_over_+0.8_eV": {"here": 4, "at_the_same_sites_in_the_perfect_film": 0}}, "rough_addition_to_the_shifts_beside_the_defect_if_it_were_alone,_with_no_background_or_free_carriers,_as_a_point_charge_in_the_film's_calculated_static_permittivity_eV": 0.46, "mean_seconds_for_one_hole_on_16_vCPUs,_with_the_last_two_starting_from_r²SCAN's_orbitals": {"the start in PBEsol": 213, "r²SCAN": 241, "LAK": 378, "HSE06": 2229}, "run_times": ["r²SCAN ground state, with core levels and field gradients, in VASP, 2 runs (153 to 154 atoms): 357 to 706 s each on 16 vCPUs (AMD EPYC, Intel Xeon).", "single points with a core hole in r²SCAN, then LAK, then HSE06, in VASP, 2 runs (153 atoms): 2,693 to 3,430 s each on 16 vCPUs (AMD EPYC, Intel Xeon).", "LAK ground state, with core levels and field gradients, in VASP (153 atoms): 717 s on 16 vCPUs (AMD EPYC).", "HSE06 ground state, with core levels and field gradients, in VASP (153 atoms): 3,242 s on 16 vCPUs (AMD EPYC)."]}